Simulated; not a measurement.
{"formula": "CaSb10O10S6", "space_group": "C2/c", "property": "effective masses", "method": {"name": "r²SCAN without spin–orbit coupling or phonons, as the bare bands' conductivity masses, averaged over each edge's carriers at 300 K", "program": "The DFT code and BoltzTraP2 26.3.1", "known_error": "In our tests against HSE06 with spin–orbit coupling, r²SCAN's mean masses were 8% off for the electrons of 12 semiconductors and 13% off for the holes of nine, which were mostly too light."}, "notes": ["A carrier's mass is the harmonic mean over directions.", "The distance to the next band is the least at one k-point, among the states within 0.1 eV of the edge.", "Spin–orbit coupling on its heavy atoms can change the masses markedly.", "Coordinates of k are in the reciprocal axes of the conventional cell.", "The remaining notes are on the crystal's structure and ground state.", "The gap in r²SCAN is typically 20 to 30% too narrow, by our tests."], "structure": {"cell": {"a": 25.599, "b": 5.721, "c": 17.142, "beta": 117.58}, "sites": [["Ca", "4e", 0, 0.0513, 0.25], ["Sb", "8f", 0.0484, 0.4932, 0.9096], ["Sb", "8f", 0.0601, 0.056, 0.0836], ["Sb", "8f", 0.097, 0.3885, 0.7501], ["Sb", "8f", 0.1638, 0.1131, 0.4503], ["Sb", "8f", 0.2261, 0.4095, 0.1324], ["O", "8f", 0.0242, 0.1698, 0.4815], ["O", "8f", 0.0298, 0.3844, 0.1796], ["O", "8f", 0.0438, 0.1439, 0.6637], ["O", "8f", 0.0615, 0.2808, 0.8251], ["O", "8f", 0.0824, 0.2451, 0.3717], ["S", "8f", 0.1723, 0.0722, 0.3119], ["S", "8f", 0.1751, 0.2533, 0.6417], ["S", "8f", 0.2043, 0.4836, 0.9742]], "relaxed_in": "r²SCAN", "starting_structure": "a measured one from the Crystallography Open Database"}, "values": {"electron_mass_mₑ": 2.1, "electron_masses_by_direction_mₑ": {"at 4° from a": 1.4, "along b": 2.0, "at 4° from the normal to the ab plane": 6.5}, "electron_density_of_states_mass_mₑ": 6.9, "effective_density_of_conduction_states_at_300_K_per_cm3": 4.5e+20, "conduction_bottom_at": "near k = (0.06, 0.43, −0.11)", "distance_to_the_next_conduction_band_eV": 0.0, "hole_mass_mₑ": 2.9, "hole_masses_by_direction_mₑ": {"along b": 1.5, "at 7° from c": 3.2, "at 7° from the normal to the bc plane": 15}, "hole_density_of_states_mass_mₑ": 4.5, "effective_density_of_valence_states_at_300_K_per_cm3": 2.4e+20, "valence_top_at": "near k = (0.7, 0.45, −0.07)", "distance_to_the_next_valence_band_eV": 0.0}, "ground_state": {"method": "r²SCAN", "program": "dft", "energy_above_hull_meV_per_atom": 0, "magnetic_order": "none"}, "run_times": {"this_property": ["r²SCAN single point with band energies, 7 runs (54 atoms, 12 k-points): from 20 s (bands at 2 k-points) to 4.1 min (bands at 320 k-points) on 16 vCPUs (AMD EPYC), summing to 16 min.", "BoltzTraP2, band interpolation and Boltzmann transport (54 atoms, 9 bands, 556 irreducible k-points): 10 s on 4 vCPUs (Intel Xeon).", "Together these used 4.4 vCPU-hours."]}}